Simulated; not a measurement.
{"formula": "HfRh2", "space_group": "Cmmm", "property": "orbital make-up of the electronic states", "method": {"name": "r²SCAN, with Löwdin's projections of the states", "program": "our DFT code", "known_error": "In our tests on 61 crystals, our DFT code and VASP agreed within 0.05 eV on a centre and 1 point on a share nine times in ten, but another choice of orbitals often changes a share by 10 to 60% of itself, and typically moves a centre by 0.1 eV, or by 0.3 for an early metal's d and 0.7 for a metal's p."}, "notes": ["Our DFT code projects the states on free atoms' orbitals, made orthogonal by Löwdin's method, and our own script averages over energy, so counts and shares are approximate.", "A shell's centre is the mean energy of the middle 80% of its filled states, over all its element's atoms, and its marks are the means around their 10% and 90% points. Its count includes its share of the bonds, so a formally empty shell has one too.", "Energies are from the Fermi level, and states are counted down to −12 eV, or −17 for Hf 5d. A shell may have gaps between its marks, so its centre is a mean and needn't be a level. Weight in a distant band can pull a mark far out, and the centre too.", "Densities of states are of both spins, and are converged to about 5%, except beside narrow peaks and in dips. Those at the Fermi level are averaged over about 0.1 eV, so beside a steep edge they take in its tail.", "The rest of the states lies in shells that aren't named, such as most elements' outer s, or in no orbital, as between the atoms. Most metals' empty p shells aren't projected on, so their neighbours' counts and shares take in part of that weight.", "These states are calculated without spin–orbit coupling, which would split Hf 5d."], "values": {"filled_shells": {"Hf 5d": {"electrons_per_atom": 2.8, "centre_eV": -2.83, "lower_mark_eV": -4.8, "upper_mark_eV": -0.7}, "Rh 4d": {"electrons_per_atom": 8.3, "centre_eV": -2.59, "lower_mark_eV": -4.5, "upper_mark_eV": -0.8}}, "states_at_the_fermi_level_per_eV_per_atom": 0.58, "mean_states_per_eV_per_atom_in_ranges_from_the_fermi_level": {"−1.5 to 0 eV": 1.15, "−0.3 to 0 eV": 0.69, "0 to 0.3 eV": 0.45, "0 to 1.5 eV": 0.34}, "shares_at_the_fermi_level_percent": {"Rh 4d": 66, "Hf 5d": 18, "the rest": 15}, "states_at_the_fermi_level_per_eV_per_atom_of_its_element": {"Hf 5d": 0.32, "Rh 4d": 0.57}}, "structure": {"cell": {"a": 3.972, "b": 12.398, "c": 3.828}, "sites": [["Hf", "4i", 0, 0.3497, 0], ["Rh", "2a", 0, 0, 0], ["Rh", "2c", 0.5, 0, 0.5], ["Rh", "4j", 0, 0.1659, 0.5]], "relaxed_in": "r²SCAN", "starting_structure": "a calculated one from the Alexandria database"}, "ground_state": {"method": "r²SCAN", "program": "our DFT code", "energy_above_hull_meV_per_atom": 6, "magnetic_order": "none"}, "notes_on_the_results": {"notes": ["Within 1.5 eV of the Fermi level the density of states, per eV and atom and averaged over about 0.1 eV, is highest (1.60) at the lower end of that range. Within 1.5 eV of the Fermi level it is lowest (0.21) at +1.25 eV."]}, "run_times": {"this_property": ["Our DFT code, r²SCAN single point with density of states (6 atoms, 9×9×9 k-mesh, 17×17×17 k-mesh for the density of states): 28 s on 16 vCPUs (AMD EPYC)."]}}